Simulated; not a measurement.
{"formula": "CsKVBr6", "space_group": "Cm", "property": "Bader charges", "method": {"name": "r²SCAN+U+rVV10 (U = 1 eV on V), with Bader's analysis of the density", "program": "our DFT code", "known_error": "In our tests on over 100 crystals, our DFT code's and VASP's mean charges of an element differed by 0.01 e in the median, and by about 0.3 e at most, in perchlorates, where our DFT code's match a calculation with all the electrons."}, "notes": ["A Bader charge is not an oxidation state: in a salt it's usually smaller, and in an alloy it also counts how the atoms share the space.", "Our own script averages the atoms' charges, and gives any maximum of the density on a bond between two like atoms of a non-metal or metalloid to those atoms.", "The remaining notes are on the crystal's structure and ground state.", "In our tests on five chlorides and bromides, the gap in r²SCAN with a U was up to 1.5 eV too narrow.", "r²SCAN+U+rVV10 can choose the wrong magnetic order, or give one to a crystal that really has none.", "A U can give moments to a compound with one d electron that really has none, as it does the metal SrVO₃, and VO₂, whose ions really pair.", "With a U, an order of the d orbitals can distort a crystal far more than it really does."], "caution": "The crystal's structure or ground state is in some doubt; see the notes after the results.", "structure": {"cell": {"a": 12.707, "b": 7.229, "c": 6.135, "beta": 90.2}, "sites": [["Cs", "2a", 0, 0, 0], ["K", "2a", 0.3389, 0, 0.4725], ["V", "2a", 0.6687, 0, 0.2627], ["Br", "2a", 0.506, 0, 0.0289], ["Br", "2a", 0.8298, 0, 0.4966], ["Br", "4b", 0.089, 0.2582, 0.4953], ["Br", "4b", 0.2483, 0.2572, 0.0303]], "relaxed_in": "r²SCAN+U+rVV10 (U = 1 eV on V)", "starting_structure": "a calculated one from the Alexandria database"}, "values": {"mean_charges_e": {"Cs": 0.85, "K": 0.88, "V": 1.76, "Br": -0.58}, "mean_basin_volumes_Å3": {"Cs": 35.0, "K": 23.8, "V": 9.3, "Br": 35.6}}, "ground_state": {"method": "r²SCAN+U+rVV10", "program": "our DFT code", "energy_above_hull_meV_per_atom": 41, "magnetic_order": "ferromagnetic", "kind_of_order_is_decided_in_this_method": false}, "notes_on_the_results": {"notes": ["The remaining notes are on the crystal's structure and ground state.", "The crystal's relaxation moved far from the starting structure.", "The crystal's relaxation began in space group P312 with 9 atoms in the primitive cell, and didn't keep that symmetry.", "The magnetic order is undecided, since the lowest states are too close to rank with confidence.", "The gap depends on the order: in r²SCAN+U+rVV10 and on the same k-points, another state, with opposed spins and no net moment, has a gap that is 0.12 eV wider."]}, "run_times": {"this_property": ["Our DFT code, r²SCAN+U+rVV10 single point with Bader charges (9 atoms, 150 k-points, spin-polarised): 80 s on 16 vCPUs (Intel Xeon)."]}}